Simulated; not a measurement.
{"molecule": "Ru(allyl)Br(CO)3", "what": "How (allyl)bromotricarbonylruthenium ionises, takes up an electron and breaks into ions, in the gas", "formula": "C6H5BrO3Ru", "ligands": {"allyl": "allyl", "CO": "carbonyl"}, "about": "Each species is calculated as one molecule in vacuum, in its lowest form found. Molecules are chosen to fill series, and some have never been made.", "series": ["The ions of Ru(allyl)(CO)3X, in the gas", "The ions of Ru(allyl)Br(CO)ₙ, in the gas", "Ions by the loss of allyl from Ru(allyl)(CO)3X, in the gas", "Ions by the loss of allyl from Ru(allyl)Br(CO)ₙ, in the gas", "Ions by the loss of X from Ru(allyl)(CO)3X, in the gas", "Ions by the loss of Br from Ru(allyl)Br(CO)ₙ, in the gas", "Ions by the loss of CO from Ru(allyl)(CO)3X, in the gas", "Ions by the loss of CO from Ru(allyl)Br(CO)ₙ, in the gas"], "method": {"program": "PySCF 2.15.1, with density fitting. Our own code converges most of its orbitals, by direct minimisation, moves the atoms, and does some of its sums in a faster order.", "structures": "Relaxed in ωB97X-D3(BJ) and def2-TZVP (def2-SVP on C and H past 12 atoms), with core potentials beyond Kr, and with diffuse s and p functions for an anion. Differences of its forces gave the harmonic vibrations. Hirshfeld's charges and spins rest on spherical, spin-restricted Hartree–Fock atoms in their ground configurations, with fractional fillings.", "search": "A neutral's shapes, conformers and spins were searched with the learned potential OrbMol-v2, and then with DFT. Each ion was relaxed in its likely spins, first in def2-SVP, from the neutral's structure, from forms that the potential proposed and, with up to 8 atoms, from stretched and bent ones. It's the lowest form that any start reached, even if its bonds changed. Other isomers weren't searched for, and may lie lower. For Ru(allyl)Br(CO)3⁻, a low form with other bonds that the search had passed over was then tried in ωB97M-V. Whatever its spin, such a further form is given only if, with the shared terms, it's over 0.05 eV below the first in ωB97M-V, and below it in another functional too.", "energies": "Differences of single points on those structures, with all electrons and scalar relativity (X2C), in x2c-TZVPPall with diffuse s, p and d functions (on H, x2c-TZVPall with a diffuse s). Each electronic state is the lowest found in ωB97X-D3(BJ), and the other methods start from it. Open shells are unrestricted, and so is a singlet where that was found to lower it. The main method is ωB97M-V, whose VV10 term is added after convergence, and B2GP-PLYP is a double hybrid. Each species has the spin that is lowest in ωB97M-V, unless all three other functionals put another lower. PBE0, and r²SCAN more so, tend to spread a hole or an extra electron too widely, which makes such ions too stable. An anion counts only if it holds its electron, in ωB97M-V and at its own structure, since the energy of one that doesn't depends on the basis.", "shared_terms": "Every method's value includes the same spin–orbit shift, from two-component X2C with Boettger's screening, in a split-valence basis, with 30% exact and 70% non-collinear Slater exchange, whose spin part is scaled where a transition metal's spin would otherwise change. In tests that scaling itself lowered a state by up to 0.14 eV (2% of an ionisation energy), and which states had it isn't recorded. The shift can also miss much of a degenerate level's lowering, which matters most in small radicals of heavy metals. Adiabatic values and thresholds are for 0 K, with the same unscaled zero-point energies. Vertical ones have none. An affinity is positive where the anion lies below the neutral.", "neutrals_whose_search_was_refined_in_PBE0-D3(BJ)_in_dft": ["allyl", "CO"]}, "checks_against_measurements": ["On 24 measured vertical ionisation energies of transition metals' compounds (d⁰ and d¹⁰ halides and oxides, metallocenes and two carbonyls), ωB97M-V is off by a mean of 0.22 eV (2.3%), which passes the limit of 5% that was set beforehand, as do its trends. It had no case like this one, so this counts as unchecked.", "On 23 measured adiabatic ionisation energies of transition metals' compounds (small oxides, carbonyls, Cp compounds and three monofluorides), ωB97M-V is off by a mean of 0.22 eV (2.9%), which passes the limit of 5% that was set beforehand, as do its trends. It had no case like this one, so this counts as unchecked.", "On 36 measured adiabatic electron affinities of transition metals' compounds (mostly oxides and carbonyls, with only two halides), ωB97M-V is off by a mean of 0.20 eV (9.8%), which passes the limit of 12% that was set beforehand, as do its trends. It had no case like this one, so this counts as unchecked.", "On 14 measured vertical detachment energies (two thirds of them of metal halides' closed-shell anions), ωB97M-V is off by a mean of 0.13 eV (2.7%), but that is too few to judge. It gave no value for 1 more. Its mean signed error is -2.0%, and its largest is 0.22 eV. Its differences between related molecules are 17% off, and 5 of the 5 that are clearly not zero have the right sign. The other methods' mean errors are PBE0-D3(BJ) 11.1% on 14, r²SCAN-D4 15.0% on 14, B2GP-PLYP-D3(BJ) 5.4% on 14, CCSD(T) 1.2% on 14.", "On 16 measured thresholds of dissociative ionisation (of halomethanes, three hydrides and three carbonyls), ωB97M-V is off by a mean of 0.25 eV (2.1%), which passes the limit of 3% that was set beforehand, as do its trends. It had no case like this one, so this counts as unchecked.", "Vertical affinities and the other thresholds have no check of their own."], "check_of_the_search": "120 of these molecules, of up to 25 atoms, were drawn at random and calculated again from other starts, with twice the search. Of 63 main-group ones, 59 kept their ionisation energies and adiabatic affinity within 0.05 eV (about 0.5% of an ionisation energy), and in 1 a value changed by over 0.2 eV or only one search found the ion. Of 57 with a transition metal, 54 kept their ionisation energies and adiabatic affinity within 0.05 eV (about 0.5% of an ionisation energy), and in none a value changed by over 0.2 eV or only one search found the ion.", "check_in_a_second_code": "Psi4 1.11 repeated ωB97M-V's single points for 56 small molecules drawn at random, from its own first guess and with no search for the electronic state. Of 99 adiabatic ionisation energies and affinities, 88 agree within 0.02 eV (about 0.2% of an ionisation energy, or 1% of an affinity), and 9 differ by over 0.1 eV. In 8 of those Psi4's total energies are the higher, as they would be if it stopped in a higher state. The median difference is 0.3 meV. ", "ionisation": {"vertical_ionisation_energy": {"eV": {"ωB97M-V": 8.82, "PBE0-D3(BJ)": 8.77, "r²SCAN-D4": 8.76, "B2GP-PLYP-D3(BJ)": 8.88}, "agreement": "They agree on its sign, and span 0.12 eV (1% of ωB97M-V's).", "of_which_eV": {"spin–orbit": -0.13}}, "adiabatic_ionisation_energy": {"eV": {"ωB97M-V": 8.28, "PBE0-D3(BJ)": 8.31, "r²SCAN-D4": 8.35, "B2GP-PLYP-D3(BJ)": 8.47}, "agreement": "They agree on its sign, and span 0.19 eV (2% of ωB97M-V's).", "of_which_eV": {"zero-point": -0.02, "spin–orbit": -0.02}}, "the_ion's_relaxation_from_the_neutral's_structure_in_ωB97M-V_eV": -0.62, "the_orbital_that_is_emptied_in_ωB97M-V": {"percent_on": {"Br 4p": 78, "Ru 4d": 10, "C 2p": 8}, "rms_radius_Å": 1.8, "without_that_electron_it_is_a": "doublet"}}, "attachment": {"adiabatic_electron_affinity": {"the_ion_is": "rearranged", "eV": {"ωB97M-V": 1.07, "PBE0-D3(BJ)": 1.27, "r²SCAN-D4": 1.41, "B2GP-PLYP-D3(BJ)": 1.23}, "agreement": "They agree on its sign, and span 0.34 eV (32% of ωB97M-V's).", "of_which_eV": {"zero-point": 0.11, "spin–orbit": 0.0}}, "anion's_vertical_detachment_energy": {"the_ion_is": "rearranged", "eV": {"ωB97M-V": 2.66, "PBE0-D3(BJ)": 2.69, "r²SCAN-D4": 2.68, "B2GP-PLYP-D3(BJ)": 2.75}, "agreement": "They agree on its sign, and span 0.09 eV (3% of ωB97M-V's).", "of_which_eV": {"spin–orbit": -0.01}}, "the_extra_electron's_orbital_in_the_relaxed_anion_in_ωB97M-V": {"percent_on": {"Ru 4d": 40, "C 2p": 25, "C 2s": 12, "O 2p": 8, "Br 4p": 7, "beyond the free atoms' filled and partly filled shells": 7}, "rms_radius_Å": 2.0, "without_that_electron_it_is_a": "singlet"}, "notes": ["At the neutral's structure, Ru(allyl)Br(CO)3⁻ isn't bound in these calculations, so no vertical affinity is given.", "Ru(allyl)Br(CO)3⁻ has 1 stretched or broken Ru–C bond (3.76 Å).", "A spectrum is unlikely to show the adiabatic value, since that form is so unlike the neutral, and a barrier may lie between them.", "In ωB97M-V a doublet form of Ru(allyl)Br(CO)3⁻ with the neutral's bonds lies 0.09 eV higher at 0 K, and gives an affinity of 0.99 eV.", "With its dipole of 4.4 D in ωB97M-V, the neutral may hold an electron very weakly at its own structure, farther out than these bases reach."]}, "breaking": {"a_threshold_is": "The least energy that an electron has to bring, for two parts at rest in their lowest forms. An ion can appear later than that, since no barrier or rate of breaking is calculated, and attachment happens only at the molecule's resonances, which aren't calculated either. A negative threshold means that the step gives out energy. To break a bond into neutrals or an ion pair, an electron usually has to excite the molecule first, which can take several eV more than the energy given. Only the breaks that are listed were calculated, and another, such as one within a ligand or the loss of H2 or HX, may need less.", "breaks": [{"parts": [{"species": "RuBr(CO)3", "name": "bromotricarbonylruthenium", "spins": {"RuBr(CO)3": "doublet", "RuBr(CO)3⁺": "singlet", "RuBr(CO)3⁻": "singlet"}, "in_ωB97M-V_eV": {"adiabatic ionisation energy": 8.02, "adiabatic electron affinity": 2.59}}, {"species": "allyl", "name": "allyl radical", "spins": {"allyl": "doublet", "allyl⁺": "singlet", "allyl⁻": "singlet"}, "in_ωB97M-V_eV": {"adiabatic ionisation energy": 8.01, "adiabatic electron affinity": 0.49}}], "thresholds": [{"bond dissociation energy at 0 K": "Ru(allyl)Br(CO)3 → RuBr(CO)3 + allyl", "eV": {"ωB97M-V": 2.54, "PBE0-D3(BJ)": 2.47, "r²SCAN-D4": 2.44, "B2GP-PLYP-D3(BJ)": 2.89}, "agreement": "They agree on its sign, and span 0.45 eV (18% of ωB97M-V's).", "of_which_eV": {"zero-point": -0.2, "spin–orbit": -0.01}}, {"dissociative ionisation": "e⁻ + Ru(allyl)Br(CO)3 → RuBr(CO)3⁺ + allyl + 2 e⁻", "eV": {"ωB97M-V": 10.56, "PBE0-D3(BJ)": 10.44, "r²SCAN-D4": 10.32, "B2GP-PLYP-D3(BJ)": 10.84}, "agreement": "They agree on its sign, and span 0.52 eV (5% of ωB97M-V's).", "of_which_eV": {"zero-point": -0.17, "spin–orbit": -0.01}, "dissociation_energy_of_Ru(allyl)Br(CO)3⁺_into_these_in_ωB97M-V_eV": 2.28}, {"dissociative ionisation": "e⁻ + Ru(allyl)Br(CO)3 → RuBr(CO)3 + allyl⁺ + 2 e⁻", "eV": {"ωB97M-V": 10.55, "PBE0-D3(BJ)": 10.66, "r²SCAN-D4": 10.74, "B2GP-PLYP-D3(BJ)": 10.86}, "agreement": "They agree on its sign, and span 0.31 eV (3% of ωB97M-V's).", "of_which_eV": {"zero-point": -0.14, "spin–orbit": -0.01}, "dissociation_energy_of_Ru(allyl)Br(CO)3⁺_into_these_in_ωB97M-V_eV": 2.27}, {"dissociative attachment": "e⁻ + Ru(allyl)Br(CO)3 → RuBr(CO)3⁻ + allyl", "eV": {"ωB97M-V": -0.05, "PBE0-D3(BJ)": -0.33, "r²SCAN-D4": -0.56, "B2GP-PLYP-D3(BJ)": -0.37}, "agreement": "They leave its sign open, as one is within 0.05 eV of zero, and span 0.51 eV.", "of_which_eV": {"zero-point": -0.21, "spin–orbit": 0.0}, "dissociation_energy_of_Ru(allyl)Br(CO)3⁻_into_these_in_ωB97M-V_eV": 1.02}, {"dissociative attachment": "e⁻ + Ru(allyl)Br(CO)3 → RuBr(CO)3 + allyl⁻", "eV": {"ωB97M-V": 2.05, "PBE0-D3(BJ)": 2.07, "r²SCAN-D4": 2.1, "B2GP-PLYP-D3(BJ)": 2.42}, "agreement": "They agree on its sign, and span 0.37 eV (18% of ωB97M-V's).", "of_which_eV": {"zero-point": -0.28, "spin–orbit": -0.01}, "dissociation_energy_of_Ru(allyl)Br(CO)3⁻_into_these_in_ωB97M-V_eV": 3.12}, {"ion pair": "e⁻ + Ru(allyl)Br(CO)3 → RuBr(CO)3⁻ + allyl⁺ + e⁻", "eV": {"ωB97M-V": 7.96, "PBE0-D3(BJ)": 7.86, "r²SCAN-D4": 7.75, "B2GP-PLYP-D3(BJ)": 7.6}, "agreement": "They agree on its sign, and span 0.36 eV (5% of ωB97M-V's).", "of_which_eV": {"zero-point": -0.15, "spin–orbit": 0.0}}]}, {"parts": [{"species": "Ru(allyl)(CO)3", "name": "(allyl)tricarbonylruthenium", "spins": {"Ru(allyl)(CO)3": "doublet", "Ru(allyl)(CO)3⁺": "singlet", "Ru(allyl)(CO)3⁻": "singlet"}, "in_ωB97M-V_eV": {"adiabatic ionisation energy": 6.64, "adiabatic electron affinity": 1.9}}, {"species": "Br", "name": "bromine atom", "spins": {"Br": "doublet", "Br⁺": "triplet", "Br⁻": "singlet"}, "in_ωB97M-V_eV": {"adiabatic ionisation energy": 11.71, "adiabatic electron affinity": 3.23}}], "thresholds": [{"bond dissociation energy at 0 K": "Ru(allyl)Br(CO)3 → Ru(allyl)(CO)3 + Br", "eV": {"ωB97M-V": 2.96, "PBE0-D3(BJ)": 2.95, "r²SCAN-D4": 2.95, "B2GP-PLYP-D3(BJ)": 3.02}, "agreement": "They agree on its sign, and span 0.07 eV (2% of ωB97M-V's).", "of_which_eV": {"zero-point": -0.09, "spin–orbit": -0.15}}, {"dissociative ionisation": "e⁻ + Ru(allyl)Br(CO)3 → Ru(allyl)(CO)3⁺ + Br + 2 e⁻", "eV": {"ωB97M-V": 9.6, "PBE0-D3(BJ)": 9.75, "r²SCAN-D4": 9.86, "B2GP-PLYP-D3(BJ)": 9.88}, "agreement": "They agree on its sign, and span 0.28 eV (3% of ωB97M-V's).", "of_which_eV": {"zero-point": -0.06, "spin–orbit": -0.15}, "dissociation_energy_of_Ru(allyl)Br(CO)3⁺_into_these_in_ωB97M-V_eV": 1.32}, {"dissociative ionisation": "e⁻ + Ru(allyl)Br(CO)3 → Ru(allyl)(CO)3 + Br⁺ + 2 e⁻", "eV": {"ωB97M-V": 14.67, "PBE0-D3(BJ)": 14.7, "r²SCAN-D4": 14.76, "B2GP-PLYP-D3(BJ)": 14.69}, "agreement": "They agree on its sign, and span 0.09 eV (1% of ωB97M-V's).", "of_which_eV": {"zero-point": -0.09, "spin–orbit": -0.2}, "dissociation_energy_of_Ru(allyl)Br(CO)3⁺_into_these_in_ωB97M-V_eV": 6.38}, {"dissociative attachment": "e⁻ + Ru(allyl)Br(CO)3 → Ru(allyl)(CO)3⁻ + Br", "eV": {"ωB97M-V": 1.06, "PBE0-D3(BJ)": 0.93, "r²SCAN-D4": 0.82, "B2GP-PLYP-D3(BJ)": 0.67}, "agreement": "They agree on its sign, and span 0.39 eV (37% of ωB97M-V's).", "of_which_eV": {"zero-point": -0.13, "spin–orbit": -0.15}, "dissociation_energy_of_Ru(allyl)Br(CO)3⁻_into_these_in_ωB97M-V_eV": 2.13}, {"dissociative attachment": "e⁻ + Ru(allyl)Br(CO)3 → Ru(allyl)(CO)3 + Br⁻", "eV": {"ωB97M-V": -0.27, "PBE0-D3(BJ)": -0.31, "r²SCAN-D4": -0.38, "B2GP-PLYP-D3(BJ)": -0.21}, "agreement": "They agree on its sign, and span 0.17 eV (63% of ωB97M-V's).", "of_which_eV": {"zero-point": -0.09, "spin–orbit": 0.0}, "dissociation_energy_of_Ru(allyl)Br(CO)3⁻_into_these_in_ωB97M-V_eV": 0.8}, {"ion pair": "e⁻ + Ru(allyl)Br(CO)3 → Ru(allyl)(CO)3⁺ + Br⁻ + e⁻", "eV": {"ωB97M-V": 6.37, "PBE0-D3(BJ)": 6.49, "r²SCAN-D4": 6.54, "B2GP-PLYP-D3(BJ)": 6.64}, "agreement": "They agree on its sign, and span 0.27 eV (4% of ωB97M-V's).", "of_which_eV": {"zero-point": -0.06, "spin–orbit": 0.0}}]}, {"parts": [{"species": "Ru(allyl)Br(CO)2", "name": "(allyl)bromodicarbonylruthenium", "spins": {"Ru(allyl)Br(CO)2": "singlet", "Ru(allyl)Br(CO)2⁺": "doublet", "Ru(allyl)Br(CO)2⁻": "doublet"}, "in_ωB97M-V_eV": {"adiabatic ionisation energy": 8.07, "adiabatic electron affinity": 2.0}}, {"species": "CO", "name": "carbon monoxide", "spins": {"CO": "singlet", "CO⁺": "doublet"}, "in_ωB97M-V_eV": {"adiabatic ionisation energy": 14.21}, "notes": ["No form of CO⁻ was found that holds its electron and lies less than 1 eV above CO, in ωB97X-D3(BJ) and without zero-point energy."]}], "thresholds": [{"bond dissociation energy at 0 K": "Ru(allyl)Br(CO)3 → Ru(allyl)Br(CO)2 + CO", "eV": {"ωB97M-V": 1.43, "PBE0-D3(BJ)": 1.58, "r²SCAN-D4": 1.58, "B2GP-PLYP-D3(BJ)": 1.64}, "agreement": "They agree on its sign, and span 0.21 eV (15% of ωB97M-V's).", "of_which_eV": {"zero-point": -0.13, "spin–orbit": 0.0}}, {"dissociative ionisation": "e⁻ + Ru(allyl)Br(CO)3 → Ru(allyl)Br(CO)2⁺ + CO + 2 e⁻", "eV": {"ωB97M-V": 9.5, "PBE0-D3(BJ)": 9.63, "r²SCAN-D4": 9.64, "B2GP-PLYP-D3(BJ)": 9.81}, "agreement": "They agree on its sign, and span 0.31 eV (3% of ωB97M-V's).", "of_which_eV": {"zero-point": -0.13, "spin–orbit": -0.02}, "dissociation_energy_of_Ru(allyl)Br(CO)3⁺_into_these_in_ωB97M-V_eV": 1.22}, {"dissociative ionisation": "e⁻ + Ru(allyl)Br(CO)3 → Ru(allyl)Br(CO)2 + CO⁺ + 2 e⁻", "eV": {"ωB97M-V": 15.65, "PBE0-D3(BJ)": 15.55, "r²SCAN-D4": 15.41, "B2GP-PLYP-D3(BJ)": 15.66}, "agreement": "They agree on its sign, and span 0.25 eV (2% of ωB97M-V's).", "of_which_eV": {"zero-point": -0.12, "spin–orbit": 0.0}, "dissociation_energy_of_Ru(allyl)Br(CO)3⁺_into_these_in_ωB97M-V_eV": 7.36}, {"dissociative attachment": "e⁻ + Ru(allyl)Br(CO)3 → Ru(allyl)Br(CO)2⁻ + CO", "eV": {"ωB97M-V": -0.57, "PBE0-D3(BJ)": -0.44, "r²SCAN-D4": -0.5, "B2GP-PLYP-D3(BJ)": -0.45}, "agreement": "They agree on its sign, and span 0.13 eV (23% of ωB97M-V's).", "of_which_eV": {"zero-point": -0.17, "spin–orbit": 0.0}, "dissociation_energy_of_Ru(allyl)Br(CO)3⁻_into_these_in_ωB97M-V_eV": 0.5}, {"ion pair": "e⁻ + Ru(allyl)Br(CO)3 → Ru(allyl)Br(CO)2⁻ + CO⁺ + e⁻", "eV": {"ωB97M-V": 13.65, "PBE0-D3(BJ)": 13.54, "r²SCAN-D4": 13.33, "B2GP-PLYP-D3(BJ)": 13.57}, "agreement": "They agree on its sign, and span 0.32 eV (2% of ωB97M-V's).", "of_which_eV": {"zero-point": -0.17, "spin–orbit": 0.0}}]}], "notes": ["In ωB97M-V the lowest dissociative ionisation here is e⁻ + Ru(allyl)Br(CO)3 → Ru(allyl)Br(CO)2⁺ + CO + 2 e⁻, at 9.50 eV. It's the lowest in the other methods too.", "In ωB97M-V the lowest dissociative attachment here is e⁻ + Ru(allyl)Br(CO)3 → Ru(allyl)Br(CO)2⁻ + CO, at -0.57 eV. Another is lower in r²SCAN-D4."]}, "structures": [{"species": "Ru(allyl)Br(CO)3", "spin": "singlet", "spins_relaxed": ["singlet", "triplet", "quintet"], "starts_relaxed": {"by the learned potential": 38, "by DFT": 7}, "in_ωB97X-D3(BJ)": {"parts": [{"part": "Ru", "count": 1, "Hirshfeld_charge_e": 0.32}, {"part": "allyl", "count": 1, "distances_Å": {"Ru–C": [2.212, 2.227, 2.227]}, "Hirshfeld_charge_e": -0.03}, {"part": "Br", "count": 1, "distances_Å": {"Ru–Br": 2.558}, "Hirshfeld_charge_e": -0.32}, {"part": "CO", "count": 2, "distances_Å": {"Ru–C": 1.94}, "Hirshfeld_charge_e": 0.03}, {"part": "CO", "count": 1, "distances_Å": {"Ru–C": 1.883}, "Hirshfeld_charge_e": -0.01}], "angles_degrees": {"Br–Ru–C": [83, 175], "Br–Ru–allyl": [91], "C–Ru–C": [94, 99], "C–Ru–allyl": [94, 130]}, "zero_point_energy_eV": 2.716, "atoms_Å": "Ru 0.000 0.000 0.000; C -1.674 1.226 -0.809; C -0.906 0.722 -1.885; C -0.622 -0.655 -2.035; H -2.536 0.669 -0.438; H -1.702 2.310 -0.669; H -0.289 1.434 -2.447; H 0.116 -0.942 -2.789; H -1.379 -1.404 -1.791; Br -1.818 -1.576 0.868; C 1.153 -1.523 0.342; O 1.797 -2.439 0.525; C 1.431 1.118 -0.499; O 2.312 1.787 -0.780; C -0.099 0.725 1.797; O -0.202 1.149 2.844"}}, {"species": "Ru(allyl)Br(CO)3⁺", "spin": "doublet", "⟨S²⟩_in_ωB97M-V": 0.76, "starts_relaxed": {"by the learned potential": 33, "by DFT": 3}, "in_ωB97X-D3(BJ)": {"parts": [{"part": "Ru", "count": 1, "Hirshfeld_charge_e": 0.37, "Hirshfeld_spin": 0.48}, {"part": "allyl", "count": 1, "distances_Å": {"Ru–C": [2.223, 2.26, 2.261]}, "Hirshfeld_charge_e": 0.25, "Hirshfeld_spin": 0.11}, {"part": "Br", "count": 1, "distances_Å": {"Ru–Br": 2.395}, "Hirshfeld_charge_e": -0.05, "Hirshfeld_spin": 0.36}, {"part": "CO", "count": 1, "distances_Å": {"Ru–C": 1.981}, "Hirshfeld_charge_e": 0.14, "Hirshfeld_spin": 0.0}, {"part": "CO", "count": 1, "distances_Å": {"Ru–C": 1.982}, "Hirshfeld_charge_e": 0.14, "Hirshfeld_spin": 0.05}, {"part": "CO", "count": 1, "distances_Å": {"Ru–C": 1.992}, "Hirshfeld_charge_e": 0.15, "Hirshfeld_spin": 0.0}], "angles_degrees": {"Br–Ru–C": [85, 86, 105], "Br–Ru–allyl": [137], "C–Ru–C": [91, 92, 171], "C–Ru–allyl": [92, 94, 118]}, "zero_point_energy_eV": 2.697, "atoms_Å": "Ru 0.000 0.000 0.000; C -1.647 -1.548 -0.059; C -1.825 -0.618 -1.108; C -1.964 0.756 -0.823; H -1.345 -2.571 -0.299; H -2.181 -1.424 0.887; H -1.624 -0.929 -2.139; H -2.530 1.082 0.054; H -1.942 1.466 -1.655; Br 1.785 -1.094 1.162; C 0.903 -0.612 -1.653; O 1.459 -0.975 -2.562; C 0.637 1.855 -0.290; O 0.964 2.919 -0.460; C -0.687 0.456 1.813; O -1.032 0.692 2.857"}}, {"species": "Ru(allyl)Br(CO)3⁻", "spin": "doublet", "⟨S²⟩_in_ωB97M-V": 0.76, "starts_relaxed": {"by the learned potential": 28, "by DFT": 3}, "in_ωB97X-D3(BJ)": {"parts": [{"part": "Ru", "count": 1, "Hirshfeld_charge_e": 0.25, "Hirshfeld_spin": 0.56}, {"part": "allyl", "count": 1, "distances_Å": {"Ru–C": [2.163, 2.938, 3.757]}, "Hirshfeld_charge_e": -0.39, "Hirshfeld_spin": 0.07}, {"part": "Br", "count": 1, "distances_Å": {"Ru–Br": 2.579}, "Hirshfeld_charge_e": -0.42, "Hirshfeld_spin": 0.06}, {"part": "CO", "count": 1, "distances_Å": {"Ru–C": 1.89}, "Hirshfeld_charge_e": -0.14, "Hirshfeld_spin": 0.11}, {"part": "CO", "count": 1, "distances_Å": {"Ru–C": 1.865}, "Hirshfeld_charge_e": -0.17, "Hirshfeld_spin": 0.14}, {"part": "CO", "count": 1, "distances_Å": {"Ru–C": 1.935}, "Hirshfeld_charge_e": -0.14, "Hirshfeld_spin": 0.07}], "angles_degrees": {"Br–Ru–C": [86, 103, 159], "Br–Ru–allyl": [80], "C–Ru–C": [96, 97, 98], "C–Ru–allyl": [86, 118, 144]}, "zero_point_energy_eV": 2.603, "atoms_Å": "Ru 0.000 0.000 0.000; C -2.678 1.443 -2.205; C -1.384 1.102 -2.346; C -0.763 -0.204 -2.014; H -3.410 0.728 -1.814; H -3.025 2.457 -2.430; H -0.693 1.881 -2.704; H 0.029 -0.456 -2.739; H -1.505 -1.015 -1.988; Br -2.289 -0.856 0.825; C 1.015 -1.585 -0.179; O 1.754 -2.456 -0.330; C 1.273 1.180 -0.681; O 2.120 1.835 -1.121; C 0.386 0.354 1.863; O 0.618 0.554 2.969"}}], "run_times": ["search over shapes, conformers and spins, with the learned potential OrbMol-v2, 4 runs (8 to 16 atoms): 22 to 93 s each on 4 vCPUs (AMD EPYC).", "ωB97X-D3(BJ) relaxations of a neutral species, with its vibrations, and its single points in four functionals and with spin–orbit coupling, and its ions at that structure, its Hartree–Fock orbitals and its dipole in small fields, in PySCF (16 atoms): 1,759 s on 16 vCPUs (Intel Xeon).", "search over the ions' shapes, conformers and spins, with the learned potential OrbMol-v2, 5 runs (8 to 16 atoms): 38 to 191 s each on 4 vCPUs (AMD EPYC).", "ωB97X-D3(BJ) relaxations of a cation, with its vibrations, and its single points in four functionals and with spin–orbit coupling, in PySCF (16 atoms): 3,076 s on 16 vCPUs (AMD EPYC).", "ωB97X-D3(BJ) relaxations of an anion, with its vibrations, and its single points in four functionals and with spin–orbit coupling, in PySCF (16 atoms): 2,730 s on 16 vCPUs (Intel Xeon).", "ωB97X-D3(BJ) relaxations of an anion, with its vibrations, and its single points in four functionals and with spin–orbit coupling, in PySCF, 4 runs (8 to 16 atoms): 1,803 to 3,248 s each on 8 vCPUs (AMD EPYC, Intel Xeon).", "ωB97X-D3(BJ) relaxations of a neutral species, with its vibrations, and its single points in four functionals and with spin–orbit coupling, and its ions at that structure, its Hartree–Fock orbitals and its dipole in small fields, in PySCF, 3 runs (8 to 15 atoms): 2,196 to 4,404 s each on 8 vCPUs (AMD EPYC, Intel Xeon).", "ωB97X-D3(BJ) relaxations of a cation, with its vibrations, and its single points in four functionals and with spin–orbit coupling, in PySCF, 3 runs (8 to 15 atoms): 1,846 to 2,869 s each on 8 vCPUs (AMD EPYC).", "ωB97X-D3(BJ) relaxations of a neutral species, with its vibrations, and its single points in four functionals and with spin–orbit coupling, and its ions at that structure, its Hartree–Fock orbitals and its dipole in small fields, in PySCF, 3 runs (1 to 8 atoms): 18 to 275 s each on 4 vCPUs (AMD EPYC).", "ωB97X-D3(BJ) relaxations of a cation, with its vibrations, and its single points in four functionals and with spin–orbit coupling, in PySCF, 3 runs (1 to 8 atoms): 17 to 130 s each on 4 vCPUs (AMD EPYC).", "ωB97X-D3(BJ) relaxations of an anion, with its vibrations, and its single points in four functionals and with spin–orbit coupling, in PySCF, 2 runs (1 to 8 atoms): 22 to 205 s each on 4 vCPUs (AMD EPYC).", "ωB97X-D3(BJ) relaxations of an anion, in PySCF (2 atoms): 14 s on 4 vCPUs (AMD EPYC)."]}